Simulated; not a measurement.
{"formula": "AgTiO(AsO4)", "space_group": "C2/c", "property": "Seebeck coefficient against doping and temperature", "of": {"carriers": "holes"}, "method": {"name": "Boltzmann equation at a constant relaxation time, on HSE06's bands with spin–orbit coupling, as our own script fitted them to its levels and r²SCAN's", "program": "The DFT code and BoltzTraP2 26.3.1", "known_error": "In our only tests with gaps over 1 eV in r²SCAN, on three oxides and TiCoSb, whose gaps reach 2.2 eV, it fell short of all 14 measured coefficients, typically by a third."}, "notes": ["BoltzTraP2 interpolated the bands from 208 k-points that symmetry leaves distinct, and misses further points near the edges by about 1 meV.", "Each mass is that of one parabolic band with as many holes and the same conductivity or Seebeck coefficient.", "The values without an axis are for grains of all orientations side by side. In so low a symmetry the axes are the conductivity's principal ones, which are found anew at each doping and temperature.", "While one sign of carrier conducts, the coefficient depends on how the relaxation time changes with energy, and not on its length. The second set of values has scattering in proportion to the density of states, which in doped crystals missed measurements by more, nearly always falling short, and sometimes had the wrong sign.", "Doping only moves the Fermi level in the static crystal's bands, which is crude at 10²¹ per cm³. Phonon drag and polarons are left out, and whether the crystal can be so doped or so heated isn't calculated.", "The remaining notes are on the crystal's structure and ground state.", "r²SCAN puts Cu's and Ag's filled d levels too high, so such a compound's gap is typically 0.8 to 1.5 eV too narrow, and can close."], "caution": "Some of these results are doubtful; see the notes after them.", "values": {"net_doping_per_cm3": [1e+18, 1e+19, 1e+20, 1e+21], "seebeck_coefficient_microvolt_per_K": {"300 K": [748, 550, 352, 156], "600 K": [792, 594, 395, 194], "900 K": [816, 618, 419, 219]}, "seebeck_coefficient_with_scattering_by_density_of_states_microvolt_per_K": {"300 K": [718, 520, 322, 126], "600 K": [771, 573, 374, 175], "900 K": [801, 602, 404, 204]}, "seebeck_coefficient_by_axis_microvolt_per_K": {"best conducting": {"300 K": [736, 538, 340, 148], "600 K": [787, 589, 390, 191], "900 K": [812, 614, 415, 215]}, "second": {"300 K": [767, 569, 370, 167], "600 K": [797, 599, 400, 196], "900 K": [817, 618, 420, 218]}, "third": {"300 K": [756, 558, 360, 160], "600 K": [799, 600, 402, 201], "900 K": [826, 628, 429, 229]}}, "conductivity_over_relaxation_time_1e18_per_ohm_m_s": {"300 K": [0.0054, 0.054, 0.54, 5.1], "600 K": [0.0039, 0.039, 0.39, 3.6], "900 K": [0.0029, 0.029, 0.28, 2.6]}, "conductivity_over_relaxation_time_by_axis_1e18_per_ohm_m_s": {"best conducting": {"300 K": [0.0089, 0.089, 0.88, 7.9], "600 K": [0.006, 0.059, 0.59, 5.4], "900 K": [0.0043, 0.043, 0.42, 3.9]}, "second": {"300 K": [0.0044, 0.044, 0.44, 4.4], "600 K": [0.0035, 0.034, 0.34, 3.2], "900 K": [0.0026, 0.026, 0.25, 2.4]}, "third": {"300 K": [0.003, 0.03, 0.3, 2.9], "600 K": [0.0023, 0.023, 0.23, 2.1], "900 K": [0.0017, 0.017, 0.17, 1.6]}}, "fermi_level_below_the_valence_band_top_eV": {"300 K": [-0.17, -0.11, -0.05, 0.02], "600 K": [-0.39, -0.27, -0.15, -0.02], "900 K": [-0.63, -0.45, -0.27, -0.08]}, "conductivity_mass_in_electron_masses": {"300 K": [5.2, 5.2, 5.2, 5.6], "600 K": [7.2, 7.2, 7.3, 7.9], "900 K": [9.9, 9.9, 9.9, 11]}, "seebeck_mass_in_electron_masses": {"300 K": [7.2, 7.2, 7.1, 6.4], "600 K": [5.1, 5.1, 5.0, 4.6], "900 K": [4.1, 4.1, 4.0, 3.8]}, "highest_power_factor_over_relaxation_time_1e10_W_per_m_K2_s": {"300 K": 13, "600 K": 14, "900 K": 13}, "doping_at_that_power_factor_per_cm3": {"300 K": 8e+20, "600 K": 1e+21, "900 K": 1e+21}, "seebeck_coefficient_at_that_power_factor_microvolt_per_K": {"300 K": 178, "600 K": 194, "900 K": 219}, "gap_of_these_bands_eV": 3.03}, "structure": {"cell": {"a": 6.789, "b": 8.902, "c": 7.179, "beta": 114.47}, "sites": [["Ag", "4e", 0, 0.3252, 0.25], ["Ti", "4a", 0, 0, 0], ["As", "4e", 0, 0.6833, 0.25], ["O", "4e", 0, 0.0583, 0.25], ["O", "8f", 0.0988, 0.2092, 0.6133], ["O", "8f", 0.1924, 0.431, 0.914]], "relaxed_in": "r²SCAN", "starting_structure": "a calculated one from the Alexandria database"}, "ground_state": {"method": "r²SCAN", "program": "dft", "energy_above_hull_meV_per_atom": 4, "magnetic_order": "none"}, "notes_on_the_results": {"notes": ["The holes are so heavy that they may hop rather than move in bands, which the calculation assumes.", "The bands are r²SCAN's, corrected by a fit to HSE06's own levels at 52 k-points. Near the edges the fit misses a point that is left out of it by about 10 meV, on average.", "The bands have a gap of 3.03 eV, against a gap of 1.75 eV in r²SCAN with spin–orbit coupling.", "Within 0.3 eV of their top, the valence bands have maxima at Γ (one valley) and at the zone-boundary point k = (0, 1, 0.5) (one valley, 0.20 eV lower). Here k is in the reciprocal axes of the conventional cell. Valleys with a barrier of under 15 meV between them count as one.", "The highest power factor is sought among the dopings of 10¹⁷ to 10²¹ per cm³ that give the coefficient the carriers' own sign, and leave the Fermi level within 0.5 eV of the gap. At 600 and 900 K it is still rising at one of those limits."]}, "run_times": {"this_property": ["r²SCAN+SOC single point with band energies, 6 runs (16 atoms, 48 k-points): from 9 s (bands at 10 k-points) to 27 s (bands at 72 k-points) on 16 vCPUs, summing to 1.9 min.", "Gaussian-process model of a hybrid's correction to the bands, 4 runs: 1 to 2 s each on 4 vCPUs (AMD EPYC), summing to 7 s.", "HSE06+SOC single point with band energies, 4 runs (16 atoms, 3×3×3 k-mesh, light settings): from 86 s to 1.7 min (both of those: bands at 9 k-points) on 16 vCPUs (AMD EPYC), summing to 6.1 min.", "BoltzTraP2, band interpolation and Boltzmann transport (16 atoms, 12 bands, 208 irreducible k-points): 6 s on 4 vCPUs (AMD EPYC).", "BoltzTraP2, band interpolation and search for valleys (16 atoms, 12 bands, 208 irreducible k-points): 3 s on 4 vCPUs (AMD EPYC).", "Together these used 2.2 vCPU-hours."]}}